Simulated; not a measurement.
{"material": "amorphous Lu₀.₅Zr₀.₅O₁.₅N₀.₁₇ on Ge", "family": "amorphous insulators on silicon, germanium and other cubic channels", "design": {"channel": "Ge", "host": "Zr", "guest": "Lu", "share": 0.5, "nitrogen": 0.1}, "what": "one cell of amorphous Lu₀.₅Zr₀.₅O₁.₅N₀.₁₇", "formula": "Lu19Zr19N7O56", "method": "Quenched from the melt with the learned potential PET-MAD, which also gave the vibrations, and relaxed with its cell in r²SCAN (our DFT code). The gap with vibrations is from one snapshot, so its difference from the gap at rest is noisy. A gap is at Γ. It passes over one filled level for every 20 anions, and up to as many empty ones that are spread over fewer than ten atoms. The optical permittivity is from r²SCAN in VASP.", "check_against_measurements": {"summary": "This method failed its check, against internal photoemission from one group on 12 channels and photoemission from seven groups on silicon. Between channels, a change in the insulator's conduction edge over the channel's valence edge was 0.68 eV off (root mean square), where 0.5 was allowed and predicting no change gives 0.70. A change of insulator was 0.69 eV off for electrons, against 0.64, and 0.87 for holes, against 0.92. Without silica, both were about twice as far off as predicting no change. Against internal photoemission, the conduction edges of insulators other than silica lay 0.5 eV too low on silicon, on average, and 0.5 eV too high on germanium. Barriers for holes were 0.7 eV too high on average, and Al₂O₃'s and HfO₂'s on silicon 0.9 to 2.3 eV too high. Nine of the alloy channels weren't compared, SiGe among them. The channel's gap, which the barrier for electrons subtracts, is unchecked, as are the density, the permittivity and the bonds.", "properties": {}}, "caveats": ["By our own rule, a cell is partly crystallised if its cations' strongest Bragg peak is over half a perfect crystal's. Glassy ones have 0.15 to 0.4 of it, and some lie between.", "The hybrid's gaps of these glasses can miss those of real films by about 2 eV either way. Silica's is 9.9 eV against a measured 8.9 (Afanas'ev and Stesmans, 2000)."], "quench_ps": 13.8, "partly_crystallised": false, "density_g_cm3": 7.145, "optical_permittivity_zz": 4.306, "gap_ev": {"r2scan": 3.41, "hse06": 4.306, "dielectric_dependent_pbe0": 4.912, "dielectric_dependent_pbe0_with_vibrations": 4.747}, "cations": {"Lu": {"anions_around": 6.053, "median_bond_angstrom": 2.238}, "Zr": {"anions_around": 6.158, "median_bond_angstrom": 2.123}}, "largest_force_left_ev_angstrom": 0.018, "structure_from_learned_potential": {"lattice_angstrom": [[11.175, 0.0, 0.0], [0.0, 11.175, 0.0], [0.0, 0.0, 11.175]], "sites_fractional": [["Lu", 0.1796, 0.2764, 0.3022], ["Zr", 0.8834, 0.4855, 0.4574], ["Zr", 0.8891, 0.1365, 0.0372], ["O", 0.6333, 0.3333, 0.2073], ["Zr", 0.365, 0.9994, 0.2915], ["O", 0.724, 0.091, 0.9593], ["O", 0.8581, 0.8503, 0.0194], ["Lu", 0.4922, 0.8368, 0.7359], ["O", 0.4107, 0.6717, 0.8292], ["O", 0.2208, 0.7099, 0.9821], ["O", 0.6974, 0.6331, 0.108], ["Lu", 0.2586, 0.0058, 0.5767], ["O", 0.9977, 0.7506, 0.1912], ["O", 0.2327, 0.6928, 0.2518], ["N", 0.8645, 0.6503, 0.8636], ["Lu", 0.5665, 0.2878, 0.851], ["O", 0.6946, 0.8167, 0.3483], ["Zr", 0.6967, 0.6883, 0.5669], ["Lu", 0.7931, 0.4897, 0.7708], ["Lu", 0.7937, 0.4598, 0.0818], ["Zr", 0.5866, 0.9383, 0.4689], ["Zr", 0.5642, 0.0133, 0.0453], ["O", 0.8589, 0.6003, 0.6166], ["O", 0.7158, 0.5647, 0.4343], ["O", 0.2035, 0.9333, 0.2113], ["O", 0.4311, 0.0435, 0.459], ["O", 0.073, 0.2027, 0.1603], ["Zr", 0.9223, 0.7443, 0.72], ["Lu", 0.9994, 0.7232, 0.9935], ["O", 0.4012, 0.3457, 0.3207], ["Zr", 0.039, 0.5716, 0.2397], ["Zr", 0.5911, 0.7216, 0.2302], ["Lu", 0.2224, 0.7393, 0.7757], ["O", 0.9858, 0.5385, 0.0581], ["O", 0.6853, 0.1998, 0.727], ["N", 0.5238, 0.7686, 0.5421], ["Lu", 0.4166, 0.2446, 0.5223], ["Lu", 0.4511, 0.5431, 0.6773], ["O", 0.8831, 0.9706, 0.7269], ["Lu", 0.8357, 0.8783, 0.2101], ["O", 0.1887, 0.3946, 0.6575], ["N", 0.9092, 0.3099, 0.0097], ["Lu", 0.5909, 0.4252, 0.39], ["O", 0.4198, 0.4258, 0.8284], ["O", 0.6951, 0.7911, 0.7512], ["O", 0.6361, 0.5619, 0.689], ["O", 0.8596, 0.3727, 0.6255], ["Zr", 0.1511, 0.5518, 0.5424], ["Zr", 0.265, 0.3042, 0.8002], ["O", 0.0322, 0.0482, 0.9684], ["O", 0.4296, 0.6587, 0.1004], ["N", 0.0322, 0.6266, 0.4227], ["O", 0.542, 0.0925, 0.2285], ["O", 0.2014, 0.4652, 0.9109], ["Zr", 0.7623, 0.2306, 0.567], ["O", 0.5685, 0.9156, 0.8941], ["O", 0.4784, 0.4215, 0.5434], ["Zr", 0.3769, 0.7178, 0.4348], ["Lu", 0.7124, 0.7562, 0.9499], ["O", 0.2669, 0.8704, 0.4407], ["O", 0.3123, 0.1631, 0.2046], ["O", 0.2089, 0.2401, 0.9585], ["O", 0.8845, 0.4871, 0.2674], ["N", 0.2164, 0.1792, 0.4748], ["O", 0.4027, 0.2223, 0.7161], ["O", 0.644, 0.8669, 0.118], ["O", 0.382, 0.9603, 0.0718], ["Zr", 0.4657, 0.2698, 0.1603], ["O", 0.8259, 0.8187, 0.558], ["Lu", 0.708, 0.178, 0.3022], ["Lu", 0.7079, 0.0071, 0.7815], ["O", 0.933, 0.154, 0.5569], ["Lu", 0.1932, 0.0854, 0.0702], ["N", 0.1632, 0.439, 0.1949], ["Lu", 0.1032, 0.818, 0.3461], ["O", 0.4102, 0.4219, 0.0798], ["O", 0.5985, 0.2345, 0.4647], ["O", 0.8212, 0.0731, 0.1926], ["Zr", 0.3093, 0.793, 0.1191], ["O", 0.3058, 0.9055, 0.7345], ["O", 0.4977, 0.5979, 0.3313], ["Zr", 0.0845, 0.3698, 0.0392], ["O", 0.788, 0.3275, 0.4082], ["O", 0.0571, 0.8226, 0.8336], ["O", 0.4979, 0.1868, 0.9982], ["O", 0.6865, 0.4182, 0.9155], ["Zr", 0.9112, 0.972, 0.5219], ["O", 0.0786, 0.9413, 0.5907], ["O", 0.7422, 0.0512, 0.4618], ["Lu", 0.3382, 0.5181, 0.2424], ["O", 0.2856, 0.5518, 0.4245], ["O", 0.3046, 0.6617, 0.6119], ["Lu", 0.0547, 0.0055, 0.7862], ["O", 0.5778, 0.9834, 0.6406], ["O", 0.0597, 0.3891, 0.4523], ["N", 0.4484, 0.8385, 0.2883], ["Zr", 0.0884, 0.2539, 0.5751], ["O", 0.9563, 0.9342, 0.3555], ["O", 0.1541, 0.1616, 0.7247], ["Zr", 0.3549, 0.5484, 0.9571], ["O", 0.0807, 0.6514, 0.6811]]}, "structure_after_r2scan": {"lattice_angstrom": [[11.072, -0.079, 0.051], [-0.079, 11.123, -0.094], [0.051, -0.094, 11.422]], "sites_fractional": [["Lu", 0.1839, 0.2765, 0.3045], ["Zr", 0.8838, 0.4861, 0.452], ["Zr", 0.8948, 0.1323, 0.0435], ["O", 0.6339, 0.3392, 0.2135], ["Zr", 0.3756, 0.0056, 0.2944], ["O", 0.7304, 0.0902, 0.9619], ["O", 0.8614, 0.8513, 0.0213], ["Lu", 0.4922, 0.8386, 0.7371], ["O", 0.4103, 0.6709, 0.8263], ["O", 0.2212, 0.7102, 0.979], ["O", 0.695, 0.6337, 0.1009], ["Lu", 0.2569, 0.9977, 0.5742], ["O", 0.9903, 0.753, 0.1931], ["O", 0.2148, 0.6893, 0.2347], ["N", 0.8703, 0.6487, 0.8671], ["Lu", 0.5677, 0.2914, 0.8513], ["O", 0.6881, 0.8228, 0.3295], ["Zr", 0.6903, 0.6772, 0.5827], ["Lu", 0.7963, 0.4868, 0.773], ["Lu", 0.7911, 0.4576, 0.0867], ["Zr", 0.6086, 0.9282, 0.4807], ["Zr", 0.5629, 0.0165, 0.0404], ["O", 0.8582, 0.6119, 0.6188], ["O", 0.7106, 0.5512, 0.4492], ["O", 0.2062, 0.9367, 0.2145], ["O", 0.4483, 0.0361, 0.4575], ["O", 0.0763, 0.2, 0.16], ["Zr", 0.9205, 0.7449, 0.73], ["Lu", 0.0035, 0.7227, 0.9967], ["O", 0.3946, 0.3552, 0.309], ["Zr", 0.0364, 0.5744, 0.2379], ["Zr", 0.5839, 0.7261, 0.2171], ["Lu", 0.2226, 0.7366, 0.7752], ["O", 0.9843, 0.5372, 0.0621], ["O", 0.6921, 0.2058, 0.728], ["N", 0.5246, 0.7635, 0.5462], ["Lu", 0.4227, 0.2353, 0.5354], ["Lu", 0.4434, 0.5351, 0.679], ["O", 0.8826, 0.9512, 0.7289], ["Lu", 0.8344, 0.8794, 0.2096], ["O", 0.1918, 0.3955, 0.6618], ["N", 0.9094, 0.307, 0.018], ["Lu", 0.5719, 0.4313, 0.389], ["O", 0.4191, 0.4257, 0.8322], ["O", 0.6949, 0.773, 0.7526], ["O", 0.6319, 0.5385, 0.6914], ["O", 0.8654, 0.381, 0.6219], ["Zr", 0.1518, 0.5522, 0.5405], ["Zr", 0.2632, 0.3036, 0.8036], ["O", 0.0369, 0.0491, 0.9645], ["O", 0.4257, 0.659, 0.097], ["N", 0.0278, 0.6229, 0.4218], ["O", 0.5415, 0.0959, 0.2207], ["O", 0.1983, 0.4622, 0.9123], ["Zr", 0.7689, 0.2369, 0.5656], ["O", 0.5738, 0.921, 0.8876], ["O", 0.4518, 0.4215, 0.5358], ["Zr", 0.3805, 0.7187, 0.4363], ["Lu", 0.7133, 0.7567, 0.9508], ["O", 0.2665, 0.8647, 0.4412], ["O", 0.3156, 0.1637, 0.2044], ["O", 0.214, 0.238, 0.96], ["O", 0.8765, 0.4912, 0.2696], ["N", 0.2248, 0.175, 0.4767], ["O", 0.4086, 0.2239, 0.7212], ["O", 0.6387, 0.8679, 0.1068], ["O", 0.3788, 0.9627, 0.0596], ["Zr", 0.4658, 0.275, 0.1566], ["O", 0.7782, 0.8401, 0.5438], ["Lu", 0.7113, 0.1828, 0.3043], ["Lu", 0.7129, 0.0169, 0.7841], ["O", 0.9358, 0.149, 0.579], ["Lu", 0.1985, 0.0835, 0.0707], ["N", 0.1585, 0.4366, 0.1977], ["Lu", 0.1024, 0.8196, 0.3438], ["O", 0.4068, 0.4238, 0.0762], ["O", 0.6047, 0.2514, 0.4678], ["O", 0.8224, 0.0738, 0.1958], ["Zr", 0.3069, 0.7985, 0.1206], ["O", 0.3052, 0.904, 0.7291], ["O", 0.4972, 0.6036, 0.3269], ["Zr", 0.0862, 0.366, 0.0439], ["O", 0.8192, 0.3098, 0.4059], ["O", 0.0608, 0.8234, 0.8366], ["O", 0.5036, 0.1914, 0.9965], ["O", 0.6923, 0.4199, 0.9179], ["Zr", 0.9058, 0.9707, 0.5246], ["O", 0.0751, 0.9364, 0.5891], ["O", 0.7466, 0.0628, 0.4612], ["Lu", 0.3336, 0.5251, 0.2342], ["O", 0.2791, 0.5658, 0.414], ["O", 0.3053, 0.6562, 0.6105], ["Lu", 0.0558, 0.0049, 0.7852], ["O", 0.5856, 0.9829, 0.647], ["O", 0.0694, 0.3866, 0.4572], ["N", 0.4348, 0.8351, 0.274], ["Zr", 0.0951, 0.2537, 0.5763], ["O", 0.952, 0.9314, 0.3619], ["O", 0.1564, 0.1623, 0.7248], ["Zr", 0.3524, 0.552, 0.9561], ["O", 0.0798, 0.6526, 0.6778]]}, "run_times": ["r²SCAN and HSE06 on the channel's crystal in our DFT code (8 atoms): 44 s on 16 vCPUs (Intel Xeon).", "melt, quench and vibrations of the glass with PET-MAD, 6 runs (101 atoms): 2,057 to 2,162 s each on 4 vCPUs (AMD EPYC).", "r²SCAN relaxation of the glass in our DFT code, 6 runs (101 atoms): 250 to 1,208 s each on 16 vCPUs (AMD EPYC, Intel Xeon).", "levels of the glass in our DFT code, once with HSE06 and twice with dielectric-dependent PBE0, 6 runs (101 atoms): 399 to 893 s each on 16 vCPUs (AMD EPYC, Intel Xeon).", "melt and quench of the insulator on the channel with PET-MAD, 10 runs (226 atoms): 784 to 1,295 s each on 16 vCPUs (AMD EPYC, Intel Xeon).", "r²SCAN relaxation of the stack in our DFT code, 10 runs (226 atoms): 299 to 647 s each on 16 vCPUs (AMD EPYC)."]}